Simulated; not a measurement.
{"formula": "Pd9In2Bi", "space_group": "P4/mmm", "property": "orbital make-up of the electronic states", "method": {"name": "r²SCAN, with Löwdin's projections of the states", "program": "our DFT code", "known_error": "In our tests on 61 crystals, our DFT code and VASP agreed within 0.05 eV on a centre and 1 point on a share nine times in ten, but another choice of orbitals often changes a share by 10 to 60% of itself, and typically moves a centre by 0.1 eV, or by 0.3 for an early metal's d and 0.7 for a metal's p."}, "notes": ["Our DFT code projects the states on free atoms' orbitals, made orthogonal by Löwdin's method, and our own script averages over energy, so counts and shares are approximate.", "A shell's centre is the mean energy of the middle 80% of its filled states, over all its element's atoms, and its marks are the means around their 10% and 90% points. Its count includes its share of the bonds, so a formally empty shell has one too.", "Energies are from the Fermi level, and states are counted down to −12 eV, or −17 for In 5s, In 5p, Bi 6s and Bi 6p. A shell may have gaps between its marks, so its centre is a mean and needn't be a level. Weight in a distant band can pull a mark far out, and the centre too.", "Densities of states are of both spins, and are converged to about 5%, except beside narrow peaks and in dips. Those at the Fermi level are averaged over about 0.1 eV, so beside a steep edge they take in its tail.", "The rest of the states lies in shells that aren't named, such as most elements' outer s, or in no orbital, as between the atoms. Most metals' empty p shells aren't projected on, so their neighbours' counts and shares take in part of that weight.", "These states are calculated without spin–orbit coupling, which would split Bi 6p and In 5p."], "structure": {"cell": {"a": 4.022, "c": 12.141}, "sites": [["Pd", "1a", 0, 0, 0], ["Pd", "2e", 0, 0.5, 0.5], ["Pd", "2g", 0, 0, 0.334], ["Pd", "4i", 0, 0.5, 0.1718], ["In", "2h", 0.5, 0.5, 0.3384], ["Bi", "1c", 0.5, 0.5, 0]], "relaxed_in": "r²SCAN", "starting_structure": "a calculated one from the Alexandria database"}, "values": {"filled_shells": {"Pd 4d": {"electrons_per_atom": 9.4, "centre_eV": -2.49, "lower_mark_eV": -4.3, "upper_mark_eV": -0.8}, "In 5s": {"electrons_per_atom": 1.1, "centre_eV": -5.87, "lower_mark_eV": -7.6, "upper_mark_eV": -0.6}, "In 5p": {"electrons_per_atom": 1.9, "centre_eV": -3.59, "lower_mark_eV": -5.6, "upper_mark_eV": -1.3}, "Bi 6s": {"electrons_per_atom": 1.7, "centre_eV": -11.12, "lower_mark_eV": -12.5, "upper_mark_eV": -2.0}, "Bi 6p": {"electrons_per_atom": 2.9, "centre_eV": -4.55, "lower_mark_eV": -6.0, "upper_mark_eV": -1.5}}, "states_at_the_fermi_level_per_eV_per_atom": 0.56, "mean_states_per_eV_per_atom_in_ranges_from_the_fermi_level": {"−1.5 to 0 eV": 1.32, "−0.3 to 0 eV": 0.86, "0 to 0.3 eV": 0.28, "0 to 1.5 eV": 0.31}, "shares_at_the_fermi_level_percent": {"Pd 4d": 73, "In 5p": 6, "In 5s": 5, "Bi 6p": 5, "the rest": 11}, "states_at_the_fermi_level_per_eV_per_atom_of_its_element": {"Pd 4d": 0.54, "In 5s": 0.17, "In 5p": 0.19, "Bi 6s": 0.022, "Bi 6p": 0.3}}, "ground_state": {"method": "r²SCAN", "program": "our DFT code", "energy_above_hull_meV_per_atom": 13, "magnetic_order": "none"}, "notes_on_the_results": {"notes": ["Within 1.5 eV of the Fermi level the density of states, per eV and atom and averaged over about 0.1 eV, is highest (2.68) at the lower end of that range. Within 1.5 eV of the Fermi level it is lowest (0.15) at +0.40 eV."]}, "run_times": {"this_property": ["Our DFT code, r²SCAN single point with density of states (12 atoms, 243 k-points, 1,536-point k-mesh for the density of states): 22 s on 16 vCPUs (AMD EPYC)."]}}